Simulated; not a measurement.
{"formula": "Sc2InC", "space_group": "R-3m", "property": "electric field gradients and quadrupole couplings", "method": {"name": "r²SCAN", "program": "dft", "known_error": "In our tests on 74 crystals, 83 quadrupole couplings of various elements lay typically 10% from the measured ones, and within 25% four times in five, though small ones can be far off."}, "notes": ["The gradients are for atoms at rest. Vzz is the tensor's principal value of largest size. A coupling is the size of eQVzz/h, for the isotope's tabulated quadrupole moment Q (Stone, IAEA, INDC(NDS)-0833, 2021).", "Spin–orbit coupling is left out, which can move the gradients at and beside In. In our tests it moved some heavy elements' by next to nothing, and Bi's in Bi₂Se₃ by over half."], "caution": "Some of these results are doubtful; see the notes after them.", "structure": {"cell": {"a": 3.344, "c": 22.954}, "sites": [["Sc", "6c", 0, 0, 0.22], ["In", "3a", 0, 0, 0], ["C", "3b", 0, 0, 0.5]], "relaxed_in": "r²SCAN", "starting_structure": "a calculated one from the Alexandria database"}, "values": {"sites": {"Sc": {"Vzz_1e21_V_per_m2": 1.45, "asymmetry": 0.0, "isotope": "45Sc", "quadrupole_coupling_size_MHz": 7.73, "highest_NQR_line_MHz": 1.66}, "In": {"Vzz_1e21_V_per_m2": -31.4, "asymmetry": 0.0, "Vzz_axis": "along c", "isotope": "115In", "quadrupole_coupling_size_MHz": 586, "highest_NQR_line_MHz": 97.6}, "C": {"Vzz_1e21_V_per_m2": 0.47, "asymmetry": 0.0}}}, "ground_state": {"method": "r²SCAN", "program": "dft", "energy_above_hull_meV_per_atom": 6, "magnetic_order": "none"}, "notes_on_the_results": {"notes": ["By Löwdin's projections, In's p orbital along the axis of Vzz holds 1.17 electrons, and the two across it 0.61 each on average. These counts move charge from anions to cations, so they compare only between sites with like neighbours, and to about 0.03 electron. In our tests such counts followed large changes of a gradient, but not always those of about 10%.", "At Sc and C, a coarser mesh of k-points may change the gradient by up to a quarter, or by 0.04 × 10²¹ V/m² where it is small."]}, "run_times": {"this_property": ["r²SCAN single point with electric field gradients, 2 runs (4 atoms): 7 s (6,272 k-points) and 17 s (15,125 k-points) on 16 vCPUs (AMD EPYC).", "r²SCAN single point (4 atoms, 3,200 k-points): 19 s on 4 vCPUs (AMD EPYC).", "Together these used 7.7 vCPU-minutes."]}}